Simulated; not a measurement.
{"material": "amorphous C₅₇H₂₅Si₁₈ at 2.700 g/cm³", "nominal_atomic_percent": {"C": 57.0, "H": 25.0, "Si": 18.0}, "how_its_cells_were_made": "Learned potentials (NEPs) cooled 6 melts of about 120 atoms (starting temperature 4000 K) at 8.8 K/ps, at the stated density. Of several coolings of each, the amorphous one of lowest energy was annealed by the learned potential PET-MAD. The amorphous ones were 5 from NEP89 and 1 from the NEP fitted to PBEsol. VASP, in r²SCAN+rVV10 without spin, then relaxed each glass's atoms at 0 K. Springs hindered gas molecules from forming while it was hot. The density is an input. So fast a quench leaves far more dangling bonds than a real film has, and the composition may really crystallise or unmix.", "cell": "Number 2 of 6. One cell's values scatter about the glass's.", "atoms_in_the_cell": {"C": 68, "H": 30, "Si": 21}, "structure": {"method": "A learned potential's quench, last relaxed in r²SCAN+rVV10 by our DFT code.", "cubic_cell_side_angstrom": 9.596, "positions_angstrom": {"C": [[0.39, 3.14, 3.88], [0.88, 1.2, 6.98], [1.41, 7.41, 4.16], [1.93, 1.14, 1.88], [9.07, 8.0, 2.81], [6.32, 7.55, 0.86], [6.28, 7.57, 4.65], [1.09, 8.9, 0.84], [4.46, 3.87, 8.6], [7.52, 1.56, 3.5], [7.24, 8.05, 9.49], [8.39, 7.76, 7.35], [1.69, 9.02, 9.12], [7.57, 2.84, 8.2], [0.32, 4.75, 6.69], [7.22, 0.63, 1.2], [6.67, 5.23, 0.18], [8.82, 7.04, 6.05], [1.27, 3.32, 8.43], [5.99, 8.26, 1.95], [8.3, 0.42, 8.48], [6.75, 0.09, 5.97], [0.1, 0.14, 6.54], [2.18, 4.99, 4.17], [0.53, 6.12, 6.12], [2.97, 1.29, 0.75], [5.6, 6.24, 0.77], [2.64, 7.94, 8.76], [3.84, 5.23, 8.91], [0.33, 4.16, 9.3], [1.27, 7.27, 6.88], [0.61, 0.61, 1.4], [0.79, 7.76, 2.87], [3.32, 6.26, 2.13], [6.88, 2.7, 4.34], [4.55, 6.49, 9.31], [5.06, 4.87, 3.15], [2.34, 5.25, 2.65], [7.7, 1.87, 1.98], [4.38, 1.93, 2.8], [3.47, 7.46, 0.13], [2.82, 7.3, 1.38], [2.63, 7.39, 7.43], [8.77, 9.17, 7.46], [1.53, 7.91, 1.64], [2.3, 1.34, 6.6], [1.66, 4.21, 7.2], [6.52, 9.04, 4.68], [6.4, 5.51, 6.92], [6.66, 9.41, 2.24], [5.93, 1.31, 6.45], [7.65, 7.22, 8.39], [0.73, 5.58, 9.58], [7.63, 9.44, 9.58], [3.11, 1.24, 7.9], [0.41, 2.09, 7.97], [2.75, 3.99, 1.9], [6.78, 0.25, 3.54], [6.68, 2.55, 6.89], [7.57, 2.84, 5.69], [4.27, 0.96, 1.58], [8.63, 1.84, 8.36], [7.23, 5.77, 8.37], [4.27, 3.45, 5.55], [4.79, 5.99, 2.15], [2.62, 0.57, 9.09], [1.78, 3.48, 4.34], [1.07, 5.99, 4.64]], "H": [[2.13, 3.87, 1.01], [2.31, 0.33, 2.5], [9.11, 4.53, 1.83], [7.95, 3.85, 5.81], [0.3, 3.13, 2.79], [0.07, 3.58, 0.58], [9.54, 6.16, 0.46], [0.16, 2.15, 4.25], [7.02, 2.71, 1.78], [5.07, 6.95, 8.46], [8.49, 1.32, 3.93], [0.18, 1.24, 0.63], [6.73, 8.91, 6.71], [9.53, 0.5, 2.22], [1.35, 5.54, 2.31], [8.07, 6.56, 2.13], [0.62, 7.43, 7.73], [8.45, 2.19, 5.76], [1.61, 5.71, 0.58], [0.18, 5.7, 4.06], [8.62, 8.24, 1.87], [0.92, 6.09, 8.65], [9.2, 3.82, 4.21], [3.1, 5.1, 0.09], [8.43, 7.98, 3.68], [8.68, 2.24, 1.74], [0.02, 4.13, 5.86], [7.77, 0.46, 5.9], [0.94, 9.11, 8.35], [4.12, 9.53, 1.9]], "Si": [[8.56, 4.46, 8.06], [2.51, 3.09, 5.96], [3.21, 0.52, 5.14], [4.86, 0.56, 7.76], [3.03, 5.58, 7.32], [5.08, 1.99, 4.69], [7.35, 6.15, 5.31], [6.8, 4.47, 3.65], [0.55, 8.29, 5.55], [3.03, 2.73, 9.0], [5.11, 7.43, 3.28], [5.1, 6.6, 6.01], [4.01, 5.04, 4.7], [2.59, 2.5, 2.96], [5.38, 3.89, 6.95], [3.14, 8.07, 4.26], [5.98, 3.45, 0.02], [3.95, 8.37, 6.58], [7.81, 5.18, 1.74], [5.59, 1.15, 0.3], [4.62, 3.56, 1.98]]}}, "density": {"method": "It's an input.", "g_per_cm3": 2.7}, "pressure": {"method": "The static pressure at that density, in r²SCAN+rVV10 by our DFT code.", "known_error": "It was within 1.5 GPa of VASP's in 19 films. It depends on the quench, and isn't a prediction of a deposited film's stress.", "caution": "Some of these results are doubtful; see the notes after them.", "gpa": 13.7, "notes_on_the_results": {"caution": ["At this density the quenched network is strongly compressed, so the values below aren't those of a film that is free of stress."]}}, "thermal_conductivity": {"method": "Calculated by the harmonic theory of Allen and Feldman, in r²SCAN+rVV10 without spin, by our plane-wave PAW DFT code. That relaxed the cell's atoms again at its volume, to 0.003 eV/Å, and found its force constants by perturbation theory, at 500 eV and the k-point (¼, ¼, ¼). They were interpolated to 4×4×4 wavevectors. The long-ranged forces of the Born charges are left out in this cell, and the levels there are smeared by 0.05 eV. A mode's diffusivity sums its couplings to the others by the heat flux, and we gave that sum's delta function a Gaussian's standard deviation of 2.3 meV, which is four spacings of the lower half of the modes. The modes have Bose–Einstein statistics, and the structure is frozen at every temperature. Anharmonicity, the long free paths of sound waves, any electrons' heat and a film's interfaces are left out.", "known_error": "It failed its check, and can read far too low. For 17 films of silicon nitride, silicon and carbon at room temperature, it gave a median 0.7 of the measured value, and 0.4 to 1.0 for eight in ten. It told them apart no better than one constant does. Hydrogenated silicon came out at a third of the measured value, and a bulk diamond-like carbon at under a tenth. Three carbon films read 0.8 to 1.5 at room temperature, and 0.4 to 0.9 at 100 K.", "cautions": ["Some of these results are doubtful; see the notes after them."], "at_300_k_w_per_m_k": 1.18, "along_x_y_and_z_at_300_k_w_per_m_k": [1.01, 1.26, 1.27], "by_temperature_w_per_m_k": {"100 K": 0.417, "150 K": 0.686, "200 K": 0.899, "250 K": 1.06, "300 K": 1.18, "400 K": 1.35, "500 K": 1.45, "600 K": 1.51}, "notes_on_the_results": {"cautions": ["In this cell, halving or doubling the Gaussian changes the value at 100 K by 21%.", "Its response to a field was very uneven, or off by over 10% by the program's estimate, so it was run again without the field."]}}, "run_times": ["r²SCAN+rVV10 relaxation, perturbation theory with a field and Allen–Feldman sums in our DFT code (119 atoms): 564 s on 16 vCPUs (AMD EPYC).", "r²SCAN+rVV10 relaxation, perturbation theory and Allen–Feldman sums in our DFT code (119 atoms): 422 s on 16 vCPUs (AMD EPYC)."]}